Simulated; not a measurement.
{"formula": "La2Y3Ir2", "space_group": "C2/m", "property": "orbital make-up of the electronic states", "method": {"name": "r²SCAN, with Löwdin's projections of the states", "program": "our DFT code", "known_error": "In our tests on 61 crystals, our DFT code and VASP agreed within 0.05 eV on a centre and 1 point on a share nine times in ten, but another choice of orbitals often changes a share by 10 to 60% of itself, and typically moves a centre by 0.1 eV, or by 0.3 for an early metal's d and 0.7 for a metal's p."}, "notes": ["Our DFT code projects the states on free atoms' orbitals, made orthogonal by Löwdin's method, and our own script averages over energy, so counts and shares are approximate.", "A shell's centre is the mean energy of the middle 80% of its filled states, over all its element's atoms, and its marks are the means around their 10% and 90% points. Its count includes its share of the bonds, so a formally empty shell has one too.", "Energies are from the Fermi level, and states are counted down to −12 eV, or −17 for La 5d and Y 4d. A shell may have gaps between its marks, so its centre is a mean and needn't be a level. Weight in a distant band can pull a mark far out, and the centre too.", "Densities of states are of both spins, and are converged to about 5%, except beside narrow peaks and in dips. Those at the Fermi level are averaged over about 0.1 eV, so beside a steep edge they take in its tail.", "The rest of the states lies in shells that aren't named, such as most elements' outer s, or in no orbital, as between the atoms. Most metals' empty p shells aren't projected on, so their neighbours' counts and shares take in part of that weight.", "The d shells of La and Y are wide enough to take in part of the neighbours' states, so their weight in the filled states and at the Fermi level can be too high.", "The f shell of La is empty in the free atom, so its count is mixed in from other states, and its weight in the filled states and at the Fermi level depends much on the projection.", "These states are calculated without spin–orbit coupling, which would split Ir 5d."], "caution": "The crystal's structure or ground state is in some doubt; see the notes after the results.", "structure": {"cell": {"a": 12.535, "b": 3.842, "c": 9.253, "beta": 116.53}, "sites": [["La", "4i", 0.3273, 0, 0.1979], ["Y", "2a", 0, 0, 0], ["Y", "4i", 0.1205, 0, 0.4219], ["Ir", "4i", 0.3223, 0, 0.7557]], "relaxed_in": "r²SCAN", "starting_structure": "a calculated one from the Alexandria database"}, "values": {"filled_shells": {"La 5d": {"electrons_per_atom": 2.3, "centre_eV": -1.78, "lower_mark_eV": -3.6, "upper_mark_eV": -0.2}, "La 4f": {"electrons_per_atom": 0.2, "centre_eV": -1.9, "lower_mark_eV": -3.3, "upper_mark_eV": -0.2}, "Y 4d": {"electrons_per_atom": 1.9, "centre_eV": -1.92, "lower_mark_eV": -3.6, "upper_mark_eV": -0.2}, "Ir 5d": {"electrons_per_atom": 8.1, "centre_eV": -2.75, "lower_mark_eV": -3.4, "upper_mark_eV": -1.9}}, "states_at_the_fermi_level_per_eV_per_atom": 0.97, "mean_states_per_eV_per_atom_in_ranges_from_the_fermi_level": {"−1.5 to 0 eV": 0.7, "−0.3 to 0 eV": 0.88, "0 to 0.3 eV": 1.03, "0 to 1.5 eV": 1.1}, "shares_at_the_fermi_level_percent": {"La 5d": 39, "Y 4d": 37, "Ir 5d": 6, "La 4f": 3, "the rest": 15}, "states_at_the_fermi_level_per_eV_per_atom_of_its_element": {"La 5d": 1.32, "La 4f": 0.11, "Y 4d": 0.84, "Ir 5d": 0.19}}, "ground_state": {"method": "r²SCAN", "program": "our DFT code", "energy_above_hull_meV_per_atom": 29, "magnetic_order": "ferromagnetic", "kind_of_order_is_decided_in_this_method": false}, "notes_on_the_results": {"notes": ["Within 1.5 eV of the Fermi level the density of states, per eV and atom and averaged over about 0.1 eV, is highest (1.23) at +1.45 eV. Within 1.5 eV of the Fermi level it is lowest (0.49) at −0.95 eV.", "The remaining notes are on the crystal's structure and ground state.", "The magnetic order is undecided, since a rougher run with opposed spins, which are slight within the atomic spheres, ended near or below parallel spins and wasn't followed up. DFT often gives a metal weak moments that the real one lacks, so this one's may not be real.", "The moments vanish in a run with spin–orbit coupling, so the magnetic order that is given may exist only without it."]}, "run_times": {"this_property": ["Our DFT code, r²SCAN single point with density of states (7 atoms, 10×10×10 k-mesh, 19×19×19 k-mesh for the density of states, spin-polarised): 4.8 min on 16 vCPUs (AMD EPYC)."]}}